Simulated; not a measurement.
{"formula": "CuTa2(P2O7)3", "space_group": "P2_1/c", "property": "vacancy", "of": {"defect": "P vacancy", "site": ["P", "4e", 0.1881, 0.6026, 0.3359], "charge": 0}, "method": {"name": "r²SCAN supercell, relaxed in a fixed cell", "program": "dft", "known_error": "In 25 pure metals the vacancy's energy was 0.3 eV from the measured one on average and up to 1.1 eV off, and five vacancies other than O's in compounds with a gap were 0.2 to 1.1 eV too low; no alloy or metallic compound was checked, and of magnetic compounds only two oxides, whose O vacancies were 0.3 and 0.9 eV too high."}, "notes": ["It is in a ferromagnetic supercell of 120 atoms that repeats every 10.2 Å.", "In the compound the chemical potential of P is at most its element's, and wherever it is lower, the vacancy costs less by as much.", "This functional tends to spread holes that may really be localised, with a distortion and a deep level, and no starting structure was made to localise a single one.", "Only the neutral defect was calculated, though in a crystal with a gap a charged one may cost less.", "An element's sites are numbered in the order in which the structure lists them.", "The values leave out spin–orbit coupling.", "The remaining notes are on the crystal's structure and ground state.", "r²SCAN can choose the wrong magnetic order, or give one to a crystal that really has none."], "caution": "The crystal's structure or ground state is in some doubt; see the notes after the results.", "values": {"formation_energy_with_its_atom_put_in_its_element_eV": 10.28, "the_same_with_no_atom_moved_eV": 15.35, "element_as": "black P (space group Cmce; measured enthalpies usually start from red P or else from white P, which lies higher)", "change_of_net_moment_muB": 3.0}, "structure": {"cell": {"a": 6.536, "b": 7.824, "c": 16.72, "beta": 112.89}, "sites": [["Cu", "2a", 0, 0, 0], ["Ta", "4e", 0.2932, 0.0259, 0.3336], ["P", "4e", 0.1881, 0.6026, 0.3359], ["P", "4e", 0.205, 0.1195, 0.5188], ["P", "4e", 0.4362, 0.6032, 0.6648], ["O", "2c", 0, 0, 0.5], ["O", "4e", -0.0106, 0.0835, 0.2582], ["O", "4e", 0.153, 0.4906, 0.3995], ["O", "4e", 0.1637, 0.2102, 0.0475], ["O", "4e", 0.2056, 0.7042, 0.8562], ["O", "4e", 0.2464, 0.1149, 0.4343], ["O", "4e", 0.2641, 0.6298, 0.5767], ["O", "4e", 0.3442, 0.5756, 0.7355], ["O", "4e", 0.3974, 0.0271, 0.5896], ["O", "4e", 0.4171, 0.564, 0.3254], ["O", "4e", 0.397, 0.247, 0.3076]], "relaxed_in": "r²SCAN", "starting_structure": "a guess, made by putting other elements into another crystal's structure, and relaxing or resizing it with learned potentials"}, "ground_state": {"method": "r²SCAN", "program": "dft", "energy_above_hull_meV_per_atom": 0, "magnetic_order": "ferromagnetic", "kind_of_order_is_decided_in_this_method": false}, "notes_on_the_results": {"notes": ["Of the sites that DFT relaxed, the cheapest is P1.", "Relaxing moves the nearest atoms: 4 O by between 0.34 Å inwards and 0.32 Å outwards. That counts only the distance from the site, and the whole move is up to 1.39 Å. The distances that shorten by 0.4 Å or more, to under 3.6 Å, are 1 O–O from 2.56 to 1.21 Å, 1 O–Ta from 4.51 to 3.30 Å, 1 O–O from 3.45 to 3.05 Å, 1 O–O from 4.74 to 3.25 Å, 2 O–O from 3.79 to 3.38 Å, 1 O–O from 4.07 to 3.37 Å and 1 more, which may include new bonds.", "The crystal's gap in r²SCAN is 1.26 eV, and the vacancy leaves 4.0 empty states in it, about 0.7 eV above the valence band, and 1.0 holes in the valence band or near it. Further empty levels lie down to about 0.2 eV under the conduction band. Electrons or holes crowd the band of so small a cell, and an estimate of that, 0.33 eV, has been taken off the energy. Even so, the vacancy's energy can lie 0.5 eV from a lone one's.", "A learned potential (PET-OMat) gave DFT its first guesses. It also pushed the atoms around this vacancy to look for other minima, and the lowest that it reached in that way led DFT to a higher form. 30 further starting structures for DFT had a new bond or two between the vacancy's anions, or one anion moved into the empty site. One of the second kind gave the lowest form. Also relaxed: P1 from a starting structure with an anion in the empty site, 0.25 eV higher (its largest move is O's 1.39 Å and its shortest new contact is O–O at 1.33 Å); P1 from a starting structure with an anion in the empty site, 0.29 eV higher (its largest move is O's 1.99 Å and its shortest new contact is O–O at 1.35 Å); P1 from a starting structure with bonded anions, 0.29 eV higher (its largest move is O's 1.41 Å and its shortest new contact is O–O at 1.22 Å); P2 from a starting structure with bonded anions, 0.33 eV higher; P1 from a pushed guess, 0.35 eV higher; P3 from a pushed guess, 0.55 eV higher; P2 from a starting structure with an anion in the empty site, 0.64 eV higher; P2 from a pushed guess, 0.70 eV higher; P3 from a starting structure with bonded anions, 0.72 eV higher; P1 from the undistorted crystal, 1.56 eV higher; P1 from a starting structure with bonded anions, 1.57 eV higher; P3 from a starting structure with an anion in the empty site, 1.60 eV higher; and 17 more.", "The remaining notes are on the crystal's structure and ground state.", "The magnetic order is undecided, since the lowest states are too close to rank with confidence.", "Without a U, the gap in r²SCAN of a compound with moments on an open d shell can be several times too narrow."]}, "run_times": {"this_property": ["The learned potential PET-OMat, relaxations of a supercell with a vacancy (119 atoms, 3 defect positions): 11 min on 16 vCPUs (AMD EPYC).", "r²SCAN relaxation in a fixed cell, 41 runs (4 k-points, spin-polarised): from 46 s (119 atoms, 2 steps) to 9.7 min (119 atoms, 23 steps) on 16 vCPUs, summing to 2.4 h.", "r²SCAN single point, 44 runs (spin-polarised): from 16 s (60 atoms, 8 k-points) to 3.0 min (119 atoms, 16 k-points) on 16 vCPUs, summing to 42 min.", "Together these used 52 vCPU-hours.", "Its runs, timed or not, include those on the perfect crystal, but not any shared ones behind its element's energy."]}}